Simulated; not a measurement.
{"formula": "Mg3Pd2In4", "space_group": "C2/m", "property": "electric field gradients and quadrupole couplings", "method": {"name": "r²SCAN", "program": "our DFT code", "known_error": "In our tests on 74 crystals, 83 quadrupole couplings of various elements lay typically 10% from the measured ones, and within 25% four times in five, though small ones can be far off."}, "notes": ["The gradients are for atoms at rest. Vzz is the tensor's principal value of largest size. A coupling is the size of eQVzz/h, for the isotope's tabulated quadrupole moment Q (Stone, IAEA, INDC(NDS)-0833, 2021). A site's number counts its element's sites in the structure's order.", "Spin–orbit coupling is left out, which can move the gradients at and beside In. In our tests it moved some heavy elements' by next to nothing, and Bi's in Bi₂Se₃ by over half.", "The gradient at Pd is what is left of large parts that cancel. In our repeats of gradients over 0.3 × 10²¹ V/m² that passed our other checks, our DFT code's and VASP's sizes differed by over a quarter at 3 of 36 sites of Pd and 12 of 55 of Pt."], "caution": "Some of these results are doubtful; see the notes after them.", "structure": {"cell": {"a": 13.83, "b": 4.421, "c": 7.094, "beta": 118.46}, "sites": [["Mg", "2a", 0, 0, 0], ["Mg", "4i", 0.1102, 0, 0.7209], ["Pd", "4i", 0.3691, 0, 0.0022], ["In", "4i", 0.2397, 0, 0.2266], ["In", "4i", 0.42, 0, 0.6594]], "relaxed_in": "r²SCAN", "starting_structure": "a calculated one from the Alexandria database"}, "values": {"sites": {"Mg1": {"Vzz_1e21_V_per_m2": 1.79, "asymmetry": 0.18, "isotope": "25Mg", "quadrupole_coupling_size_MHz": 8.63, "highest_NQR_line_MHz": 2.57}, "Mg2": {"Vzz_1e21_V_per_m2": -0.4, "asymmetry": 0.58, "isotope": "25Mg", "quadrupole_coupling_size_MHz": 1.94, "highest_NQR_line_MHz": 0.551}, "Pd": {"Vzz_1e21_V_per_m2": 2.36, "asymmetry": 0.26, "isotope": "105Pd", "quadrupole_coupling_size_MHz": 37.7, "highest_NQR_line_MHz": 11.2}, "In1": {"Vzz_1e21_V_per_m2": 9.78, "asymmetry": 0.01, "Vzz_axis": "at 81° to its shortest bond (to Pd)", "isotope": "115In", "quadrupole_coupling_size_MHz": 183, "highest_NQR_line_MHz": 30.4}, "In2": {"Vzz_1e21_V_per_m2": -12.6, "asymmetry": 0.08, "Vzz_axis": "towards a neighbouring In", "isotope": "115In", "quadrupole_coupling_size_MHz": 236, "highest_NQR_line_MHz": 39.3}}}, "ground_state": {"method": "r²SCAN", "program": "our DFT code", "energy_above_hull_meV_per_atom": 61, "magnetic_order": "none"}, "notes_on_the_results": {"notes": ["By Löwdin's projections, In1's p orbital along the axis of Vzz holds 0.72 electrons, and the two across it 0.90 each on average; In2's p orbital along the axis of Vzz holds 0.89 electrons, and the two across it 0.79 each on average. These counts move charge from anions to cations, so they compare only between sites with like neighbours, and to about 0.03 electron. In our tests an imbalance of under 0.2 electron followed the gradient poorly.", "At Mg1, Mg2 and Pd, a coarser mesh of k-points may change the gradient by up to a quarter, or by 0.04 × 10²¹ V/m² where it is small."]}, "run_times": {"this_property": ["Our DFT code, r²SCAN single point with electric field gradients, 2 runs (9 atoms): 27 s (1,125 k-points) and 64 s (2,304 k-points) on 16 vCPUs (Intel Xeon).", "Our DFT code, r²SCAN single point (9 atoms, 480 k-points): 25 s on 16 vCPUs (Intel Xeon).", "Together these used 31 vCPU-minutes."]}}